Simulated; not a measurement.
{"formula": "BaCo3O6", "space_group": "C2/m", "property": "phonon spectrum", "method": {"name": "harmonic phonons by finite displacements in r²SCAN+U", "program": "The DFT code for the forces and phonopy 4.13 for the interpolation, with our own scripts for the force constants and sums", "known_error": "In our tests of r²SCAN on magnetic insulators, mostly with a U, the highest optical frequency at Γ, without any longitudinal shift, was typically 1% from the measured one and at worst 35% (17 crystals), and the entropy, which lacks the spins' part, up to 22% too low (4)."}, "notes": ["The force constants are from frozen waves at 6 distinct wavevectors, on a superlattice that is at least 9 Å across.", "The LO–TO splitting is from Born charges and ε∞ found by perturbation theory with PBEsol+U, on the crystal as relaxed in PBEsol+U, with a U of 3.32 eV on Co, so the longitudinal modes and the highest frequency are less sure than the rest.", "The optical frequencies at Γ are without the shift of the longitudinal modes.", "The sums over the modes are given whether or not the crystal survives to each temperature, and leave out anharmonicity, thermal expansion and the spins' part.", "An instability between the calculated wavevectors could be missed, as could a weak one to a uniform strain.", "The Debye temperature is that of a Debye spectrum with the same mean frequency, and can lie far from the usual one, which rests on the sound waves.", "The dispersion's lines are in the reciprocal axes of the conventional cell, and run from Γ up to the wave that doubles the primitive cell. A point with * is interpolated, which is least sure for the lowest branches, and can make a real mode imaginary. At ζ = 0 the longitudinal modes have their shift for that direction. On a superlattice under 10 Å across, a low mode with * can be off by half or more, as one was in our test of HfVGe. Here the interpolation may well make the lowest modes too soft.", "Wavevectors q are in the reciprocal axes of the conventional cell. After ≡ comes the shortest equivalent one.", "The remaining notes are on the crystal's structure and ground state.", "In our tests on oxides, the gap in r²SCAN with a U missed measured ones by 0.5 eV on average, and was about as often too wide as too narrow.", "r²SCAN+U can choose the wrong magnetic order, or give one to a crystal that really has none."], "caution": "Some of these results are doubtful; see the notes after them.", "values": {"has_imaginary_modes": false, "highest_frequency_cm-1": 673, "optical_frequencies_at_gamma_cm-1": [66, 77, 160, 274, 279, 391, 393, 399, 401, 463, 472, 474, 477, 480, 493, 493, 519, 525, 537, 557, 566, 574, 589, 598, 609, 612, 619], "highest_longitudinal_frequency_at_gamma_cm-1": 672, "frequencies_at_zone_boundary_cm-1": {"q = (0, 0, 1/2)": [45, 50, 54, 63, 130, 175, 271, 281, 390, 392, 399, 402, 460, 473, 474, 476, 483, 490, 497, 515, 520, 532, 559, 570, 575, 595, 596, 612, 612, 668], "q = (1, 0, 0) ≡ (0, 1, 0)": [56, 84, 102, 167, 177, 221, 227, 269, 301, 306, 307, 431, 441, 451, 495, 501, 513, 528, 534, 536, 543, 554, 554, 558, 573, 574, 587, 610, 645, 647], "q = (1/2, 1/2, 0)": [56, 87, 115, 168, 169, 218, 227, 271, 301, 304, 316, 430, 432, 458, 498, 506, 513, 524, 528, 534, 538, 553, 554, 566, 571, 575, 598, 600, 634, 668], "q = (1/2, 1/2, 1/2)": [58, 77, 121, 163, 171, 219, 227, 269, 302, 303, 315, 432, 434, 461, 500, 503, 515, 520, 532, 532, 538, 555, 556, 563, 564, 578, 584, 616, 639, 650], "q = (1, 0, 1/2) ≡ (0, 1, 1/2)": [71, 74, 129, 164, 165, 218, 228, 271, 301, 305, 307, 432, 436, 452, 498, 500, 508, 528, 531, 534, 541, 558, 559, 561, 562, 591, 600, 612, 631, 641]}, "dispersion_cm-1": {"(ζ, 0, 0)": {"ζ = 0": [0, 0, 0, 66, 86, 163, 274, 279, 391, 393, 399, 401, 463, 472, 474, 477, 480, 493, 494, 519, 525, 537, 557, 567, 574, 598, 609, 612, 619, 669], "ζ = 1/2*": [64, 86, 113, 159, 185, 228, 228, 269, 275, 286, 371, 385, 469, 475, 483, 487, 509, 521, 530, 532, 538, 550, 559, 566, 571, 576, 583, 624, 627, 670], "ζ = 1": [56, 84, 102, 167, 177, 221, 227, 269, 301, 306, 307, 431, 441, 451, 495, 501, 513, 528, 534, 536, 543, 554, 554, 558, 573, 574, 587, 610, 645, 647]}, "(0, ζ, 0)": {"ζ = 0": [0, 0, 0, 75, 77, 160, 274, 279, 391, 393, 399, 401, 463, 472, 474, 477, 480, 493, 493, 519, 525, 537, 557, 566, 589, 598, 600, 612, 619, 659], "ζ = 1/2*": [26, 59, 73, 114, 159, 170, 242, 268, 334, 339, 389, 420, 442, 446, 484, 493, 499, 519, 530, 530, 542, 543, 553, 560, 580, 583, 602, 609, 616, 660], "ζ = 1": [56, 84, 102, 167, 177, 221, 227, 269, 301, 306, 307, 431, 441, 451, 495, 501, 513, 528, 534, 536, 543, 554, 554, 558, 573, 574, 587, 610, 645, 647]}, "(0, 0, ζ)": {"ζ = 0": [0, 0, 0, 66, 77, 219, 274, 279, 391, 393, 399, 401, 463, 472, 474, 477, 480, 493, 493, 519, 525, 537, 557, 566, 574, 589, 598, 609, 612, 661], "ζ = 1/4*": [27, 31, 62, 72, 79, 204, 272, 280, 390, 393, 399, 401, 461, 473, 474, 477, 480, 491, 495, 518, 521, 535, 558, 568, 575, 592, 597, 610, 612, 665], "ζ = 1/2": [45, 50, 54, 63, 130, 175, 271, 281, 390, 392, 399, 402, 460, 473, 474, 476, 483, 490, 497, 515, 520, 532, 559, 570, 575, 595, 596, 612, 612, 668]}}, "density_of_states": {"bin_width_cm-1": 40, "percent_of_modes": [0, 6, 4, 4, 4, 4, 6, 3, 3, 3, 4, 7, 11, 18, 12, 8, 3]}, "mean_frequency_cm-1": 415, "mean_frequency_by_element_cm-1": {"Ba": 92, "Co": 354, "O": 500}, "debye_temperature_of_the_mean_frequency_K": 797, "widest_gap_cm-1": 0, "zero_point_energy_meV_per_atom": 77.3, "vibrational_free_energy_meV_per_atom": {"50 K": 77, "100 K": 76, "200 K": 69, "298 K": 55, "600 K": -19, "1000 K": -171}, "vibrational_entropy_J_per_K_mol_atoms": {"50 K": 1.3, "100 K": 3.9, "200 K": 9.9, "298 K": 16.0, "600 K": 30.3, "1000 K": 42.3}, "isochoric_heat_capacity_J_per_K_mol_atoms": {"50 K": 2.3, "100 K": 5.4, "200 K": 12.7, "298 K": 17.6, "600 K": 22.7, "1000 K": 24.1}, "isochoric_specific_heat_at_298_K_J_per_g_K": 0.429, "mean_on_site_force_constant_N_per_m": {"Ba": 86, "Co": 520, "O": 250}, "rms_displacement_along_one_axis_at_298_K_Å": null, "rms_displacement_along_one_axis_at_0_K_Å": null, "rms_displacement_by_axis_at_298_K_Å": null}, "structure": {"cell": {"a": 4.897, "b": 8.451, "c": 6.326, "beta": 103.55}, "sites": [["Ba", "2a", 0, 0, 0], ["Co", "2d", 0, 0.5, 0.5], ["Co", "4h", 0, 0.1674, 0.5], ["O", "4i", 0.2199, 0, 0.6576], ["O", "8j", 0.2128, 0.3347, 0.6595]], "relaxed_in": "r²SCAN+U (U = 2.3 eV on Co)", "starting_structure": "a guess, made by putting other elements into another crystal's structure, and relaxing or resizing it with learned potentials"}, "ground_state": {"method": "r²SCAN+U", "program": "dft", "energy_above_hull_meV_per_atom": 0, "magnetic_order": "antiferromagnetic"}, "notes_on_the_results": {"notes": ["No mode is imaginary at the wavevectors that were calculated. Between them the interpolation dips to 15i cm⁻¹ in a few modes, which is probably its own error. Calculated directly at q = (0, 1/3, 0), where it gave 15i, the lowest mode is 28 cm⁻¹.", "The zone's boundary is listed only where a wave doubles the cell. The softest mode there has 66% of its kinetic energy on Co and 34% on O, and moves the atoms mostly along b.", "The spectrum has no gap wider than 6 cm⁻¹.", "The displacements are unsettled and may be far off, and the sums at 50 to 200 K are less sure than the rest, since they rest on the longest waves, which the interpolation makes too soft.", "The forces are those of its calculated antiferromagnetic order at 0 K."]}, "run_times": {"this_property": ["r²SCAN+U single point, 95 runs (spin-polarised): from 12 s (20 atoms, 90 k-points) to 4.0 min (60 atoms, 30 k-points) on 16 vCPUs, summing to 94 min.", "PBEsol+U single point, 4 runs (20 atoms, spin-polarised): from 11 s (24 k-points, light settings) to 15 s (40 k-points) on 4 vCPUs (AMD EPYC), summing to 51 s.", "PBEsol+U single point, 2 runs (20 atoms, spin-polarised): 15 s (144 k-points) and 26 s (192 k-points) on 16 vCPUs (AMD EPYC).", "PBEsol+U search for the lowest filling of the orbitals, 2 runs (20 atoms, 12 k-points, spin-polarised, light settings): 14 to 79 s each on 4 vCPUs (AMD EPYC).", "PBEsol+U relaxation (20 atoms, 72 k-points, spin-polarised, 8 steps): 26 s on 16 vCPUs (AMD EPYC).", "PBEsol+U single point with band energies, 3 runs (20 atoms, 144 k-points, spin-polarised): from 14 s (bands at 41 k-points) to 55 s (bands at 175 k-points) on 16 vCPUs (AMD EPYC), summing to 89 s.", "PBEsol+U DFPT permittivity and Born charges with their ground state (20 atoms, 90 k-points, further k-points of its own for the field's response, spin-polarised): 2.9 min on 16 vCPUs (AMD EPYC).", "phonopy, phonon spectrum and thermal properties from given force constants (10 atoms): 4 s on 4 vCPUs (AMD EPYC).", "phonopy, phonon density of states from given force constants (10 atoms): 2 s on 4 vCPUs (AMD EPYC).", "phonopy, phonon dispersion from given force constants (10 atoms): 1 s on 4 vCPUs (AMD EPYC).", "Together these used 27 vCPU-hours."]}}